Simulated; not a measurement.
{"formula": "AcPdI", "space_group": "R-3m", "property": "effective masses", "method": {"name": "r²SCAN+rVV10 without spin–orbit coupling or phonons, as the bare bands' conductivity masses, averaged over each edge's carriers at 300 K", "program": "The DFT code and BoltzTraP2 26.3.1", "known_error": "In our tests against HSE06 with spin–orbit coupling, r²SCAN's mean masses were 8% off for the electrons of 12 semiconductors and 13% off for the holes of nine, which were mostly too light."}, "notes": ["A carrier's mass is the harmonic mean over directions.", "The distance to the next band is the least at one k-point, among the states within 0.1 eV of the edge.", "Coordinates of k are in the reciprocal axes of the conventional cell."], "caution": "The crystal's structure or ground state is in some doubt; see the notes after the results.", "structure": {"cell": {"a": 4.539, "c": 35.253}, "sites": [["Pd", "6c", 0, 0, 0.1582], ["Ac", "6c", 0, 0, 0.4441], ["I", "6c", 0, 0, 0.2857]], "relaxed_in": "r²SCAN+rVV10", "starting_structure": "a calculated one from the Alexandria database"}, "values": {"electron_mass_mₑ": 1.0, "electron_masses_by_direction_mₑ": {"in the ab plane": 1.3, "along c": 0.71}, "electron_density_of_states_mass_mₑ": 3.0, "effective_density_of_conduction_states_at_300_K_per_cm3": 1.3e+20, "conduction_bottom_at": "zone-boundary point k = (0.5, 0, 0.5)", "distance_to_the_next_conduction_band_eV": 0.48, "hole_mass_mₑ": 0.72, "hole_masses_by_direction_mₑ": {"in the ab plane": 0.53, "along c": 2.5}, "hole_density_of_states_mass_mₑ": 4.9, "effective_density_of_valence_states_at_300_K_per_cm3": 2.7e+20, "valence_top_at": "near k = (0.04, 0.27, 1.11)", "distance_to_the_next_valence_band_eV": 1.39}, "ground_state": {"method": "r²SCAN+rVV10", "program": "dft", "energy_above_hull_meV_per_atom": 22, "magnetic_order": "none"}, "notes_on_the_results": {"notes": ["The remaining notes are on the crystal's structure and ground state.", "In r²SCAN+rVV10, a gap as narrow as this crystal's is often half the real one, or less."]}, "run_times": {"this_property": ["r²SCAN+rVV10 single point with band energies, 2 runs (6 atoms, 121 k-points): 22 s (bands at 1 k-point) and 26 s (bands at 42 k-points) on 4 vCPUs (Intel Xeon).", "r²SCAN+rVV10 single point with band energies, 5 runs (6 atoms, 121 k-points): from 23 s (bands at 242 k-points) to 35 s (bands at 243 k-points) on 16 vCPUs (Intel Xeon), summing to 2.4 min.", "BoltzTraP2, band interpolation and Boltzmann transport (6 atoms, 3 bands, 754 irreducible k-points): 37 s on 4 vCPUs (AMD EPYC).", "Together these used 44 vCPU-minutes."]}}